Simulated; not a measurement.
{"formula": "Sr2PdPtAl4", "space_group": "Amm2", "property": "orbital make-up of the electronic states", "method": {"name": "r²SCAN, with Löwdin's projections of the states", "program": "our DFT code", "known_error": "In our tests on 61 crystals, our DFT code and VASP agreed within 0.05 eV on a centre and 1 point on a share nine times in ten, but another choice of orbitals often changes a share by 10 to 60% of itself, and typically moves a centre by 0.1 eV, or by 0.3 for an early metal's d and 0.7 for a metal's p."}, "notes": ["Our DFT code projects the states on free atoms' orbitals, made orthogonal by Löwdin's method, and our own script averages over energy, so counts and shares are approximate.", "A shell's centre is the mean energy of the middle 80% of its filled states, over all its element's atoms, and its marks are the means around their 10% and 90% points. Its count includes its share of the bonds, so a formally empty shell has one too.", "Energies are from the Fermi level, and states are counted down to −12 eV, or −17 for Al 3p. A shell may have gaps between its marks, so its centre is a mean and needn't be a level. Weight in a distant band can pull a mark far out, and the centre too.", "Densities of states are of both spins, and are converged to about 5%, except beside narrow peaks and in dips. Those at the Fermi level are averaged over about 0.1 eV, so beside a steep edge they take in its tail.", "The rest of the states lies in shells that aren't named, such as most elements' outer s, or in no orbital, as between the atoms. Most metals' empty p shells aren't projected on, so their neighbours' counts and shares take in part of that weight.", "The empty d shell of Sr is projected on for the shares, and not for the counts.", "The d shell of Sr is wide enough to take in part of the neighbours' states, so its weight at the Fermi level can be too high.", "These states are calculated without spin–orbit coupling, which would split Pt 5d."], "values": {"filled_shells": {"Pd 4d": {"electrons_per_atom": 9.4, "centre_eV": -3.89, "lower_mark_eV": -5.1, "upper_mark_eV": -2.7}, "Pt 5d": {"electrons_per_atom": 9.1, "centre_eV": -4.03, "lower_mark_eV": -5.5, "upper_mark_eV": -2.5}, "Al 3p": {"electrons_per_atom": 2.4, "centre_eV": -2.74, "lower_mark_eV": -6.5, "upper_mark_eV": -0.5}}, "states_at_the_fermi_level_per_eV_per_atom": 0.44, "mean_states_per_eV_per_atom_in_ranges_from_the_fermi_level": {"−1.5 to 0 eV": 0.48, "−0.3 to 0 eV": 0.42, "0 to 0.3 eV": 0.42, "0 to 1.5 eV": 0.33}, "shares_at_the_fermi_level_percent": {"Al 3p": 50, "Sr 4d": 28, "Pt 5d": 5, "Pd 4d": 4, "the rest": 13}, "states_at_the_fermi_level_per_eV_per_atom_of_its_element": {"Sr 4d": 0.49, "Pd 4d": 0.14, "Pt 5d": 0.18, "Al 3p": 0.44}}, "structure": {"cell": {"a": 7.394, "b": 4.236, "c": 11.457}, "sites": [["Sr", "2a", 0, 0, 0], ["Sr", "2b", 0.5, 0, 0.0939], ["Pd", "2a", 0, 0, 0.2689], ["Pt", "2b", 0.5, 0, 0.8238], ["Al", "4c", 0.1897, 0, 0.7278], ["Al", "4c", 0.3127, 0, 0.3648]], "relaxed_in": "r²SCAN", "starting_structure": "a calculated one from the Open Quantum Materials Database"}, "ground_state": {"method": "r²SCAN", "program": "our DFT code", "energy_above_hull_meV_per_atom": 3, "magnetic_order": "none"}, "notes_on_the_results": {"notes": ["Within 1.5 eV of the Fermi level the density of states, per eV and atom and averaged over about 0.1 eV, is highest (0.64) at −1.00 eV. It stays above half of that from −2.28 to +0.72 eV, which reaches beyond those 1.5 eV. Within 1.5 eV of the Fermi level it is lowest (0.23) at +1.25 eV."]}, "run_times": {"this_property": ["Our DFT code, r²SCAN single point with density of states, 2 runs (8 atoms, 405 k-points, 2,601-point k-mesh for the density of states): 36 to 39 s each on 16 vCPUs (AMD EPYC).", "Of these, the runs added for the analysis of the shells (methods run: r²SCAN) used 10 vCPU-minutes.", "Of these, the runs added for the analysis of the Fermi level (methods run: r²SCAN) used 9.6 vCPU-minutes.", "A calculation may also rest on runs that weren't added for it."]}}